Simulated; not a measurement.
{"material": "HfCo2Si2", "structure_type": "ThCr2Si2 type", "space_group": "I4/mmm (139)", "method": "Plane-wave PAW DFT, on a perfect, fully ordered crystal. r²SCAN, PBEsol and RPBE each relaxed it at 0 K within its space group, and searched its primitive cell for a lower electronic or magnetic state. Each keeps its own lattice. The main method is r²SCAN, whose lattice and moments any further method takes, with no such search. Spin–orbit coupling is left out unless it's named. The linearised Boltzmann equation was solved with harmonic phonons and their couplings from density-functional perturbation theory. It leaves out thermal expansion, anharmonicity, defects, and scattering by other electrons or by spins. A mean resistivity is that of the mean conductivity. A mean free path is the Fermi surface's ρλ over the resistivity, unless it's weighted by the current.", "lab_check": "This method missed its lab check. At room temperature the main method differed from the measured phonon-limited resistivities of 10 compounds by a factor of 1.6 on average (7 too low). Studies of one compound can differ by 70%. It differed from 16 less certain values, most of which include defects' resistance, by a factor of 1.9 on average (15 too low).", "conventional_cell_by_method": {"r²SCAN": {"a_A": 3.6992, "c_A": 9.5481}, "PBEsol": {"a_A": 3.6905, "c_A": 9.5274}, "RPBE": {"a_A": 3.7563, "c_A": 9.6753}}, "primitive_cell_in_r²SCAN": {"vectors_A": [[-1.8496, 1.8496, 4.7741], [1.8496, -1.8496, 4.7741], [1.8496, 1.8496, -4.7741]], "fractional_sites": [["Hf", 0.0, 0.0, 0.0], ["Co", 0.25, 0.75, 0.5], ["Co", 0.75, 0.25, 0.5], ["Si", 0.3782, 0.3782, 0.0], ["Si", 0.6218, 0.6218, 0.0]]}, "by_method": {"r²SCAN": {"resistivity_uohm_cm": {"295 K": {"along a": 17.9, "along c": 7.38, "mean": 12.2}, "373 K": {"along a": 23.6, "along c": 9.66, "mean": 15.9}, "673 K": {"along a": 45.1, "along c": 18.4, "mean": 30.4}}, "at_295_K": {"mean_free_path_nm": {"along a": 9.47, "along c": 11.5}, "current_weighted_mean_free_path_nm": {"along a": 10.9, "along c": 12.1}}, "on_the_0_K_Fermi_surface": {"electron_phonon_coupling": 0.222, "transport_coupling": {"along a": 0.25, "along c": 0.231}, "log_mean_phonon_meV": 21.5, "squared_plasma_energy_eV2": {"along a": 14.3, "along c": 32.9}}}, "PBEsol": {"resistivity_uohm_cm": {"295 K": {"along a": 18.5, "along c": 7.56, "mean": 12.5}, "373 K": {"along a": 24.4, "along c": 9.94, "mean": 16.4}, "673 K": {"along a": 47.0, "along c": 19.2, "mean": 31.7}}, "at_295_K": {"mean_free_path_nm": {"along a": 8.75, "along c": 10.7}, "current_weighted_mean_free_path_nm": {"along a": 10.2, "along c": 11.2}}, "on_the_0_K_Fermi_surface": {"electron_phonon_coupling": 0.218, "transport_coupling": {"along a": 0.244, "along c": 0.228}, "log_mean_phonon_meV": 21.2, "squared_plasma_energy_eV2": {"along a": 13.8, "along c": 32.4}}}, "RPBE": {"resistivity_uohm_cm": {"295 K": {"along a": 21.0, "along c": 8.5, "mean": 14.1}, "373 K": {"along a": 27.6, "along c": 11.2, "mean": 18.5}, "673 K": {"along a": 53.1, "along c": 21.4, "mean": 35.5}}, "at_295_K": {"mean_free_path_nm": {"along a": 8.02, "along c": 9.92}, "current_weighted_mean_free_path_nm": {"along a": 9.48, "along c": 10.4}}, "on_the_0_K_Fermi_surface": {"electron_phonon_coupling": 0.224, "transport_coupling": {"along a": 0.251, "along c": 0.233}, "log_mean_phonon_meV": 20.1, "squared_plasma_energy_eV2": {"along a": 12.6, "along c": 29.7}}}, "r²SCAN with spin–orbit coupling": {"resistivity_uohm_cm": {"295 K": {"along a": 18.5, "along c": 7.64, "mean": 12.6}, "373 K": {"along a": 24.3, "along c": 10.0, "mean": 16.5}, "673 K": {"along a": 46.6, "along c": 19.1, "mean": 31.5}}, "at_295_K": {"mean_free_path_nm": {"along a": 9.31, "along c": 11.2}, "current_weighted_mean_free_path_nm": {"along a": 10.8, "along c": 11.9}}, "on_the_0_K_Fermi_surface": {"electron_phonon_coupling": 0.223, "transport_coupling": {"along a": 0.25, "along c": 0.231}, "log_mean_phonon_meV": 21.5, "squared_plasma_energy_eV2": {"along a": 13.9, "along c": 31.9}}}}, "mean_resistivity_at_295_K": {"range_across_methods_as_percent_of_their_mean": 15.0, "over_copper's_in_the_same_functional": {"r²SCAN": 7.33, "PBEsol": 7.7, "RPBE": 7.56, "r²SCAN with spin–orbit coupling": 7.57}}, "convergence_in_r²SCAN_at_295_K": {"meshes": {"electrons": [24, 24, 24], "phonons": [4, 4, 4], "scattering": [16, 16, 16]}, "compared_with": "only a scattering mesh of half the divisions", "largest_change_of_the_resistivity_along_an_axis_percent": -0.3}, "run_times": ["r²SCAN relaxation of the crystal, with a search for lower electronic states, in the DFT code (5 atoms): 311 s on 32 vCPUs (AMD EPYC).", "PBEsol relaxation of the crystal, with a search for lower electronic states, in the DFT code (5 atoms): 225 s on 32 vCPUs (AMD EPYC).", "RPBE relaxation of the crystal, with a search for lower electronic states, in the DFT code (5 atoms): 161 s on 32 vCPUs (AMD EPYC).", "r²SCAN phonons and phonon-limited resistivity, in the DFT code, 2 runs (5 atoms): 171 to 173 s each on one H100.", "PBEsol phonons and phonon-limited resistivity, in the DFT code, 2 runs (5 atoms): 85 to 95 s each on one H100.", "RPBE phonons and phonon-limited resistivity, in the DFT code, 2 runs (5 atoms): 583 to 965 s each on 32 vCPUs (AMD EPYC).", "r²SCAN with spin–orbit coupling phonons and phonon-limited resistivity, in the DFT code, 2 runs (5 atoms): 716 to 738 s each on one H100."]}